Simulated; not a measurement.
{"formula": "Ca4Pt3Cu", "space_group": "Pmm2", "property": "orbital make-up of the electronic states", "method": {"name": "r²SCAN, with Löwdin's projections of the states", "program": "our DFT code", "known_error": "In our tests on 61 crystals, our DFT code and VASP agreed within 0.05 eV on a centre and 1 point on a share nine times in ten, but another choice of orbitals often changes a share by 10 to 60% of itself, and typically moves a centre by 0.1 eV, or by 0.3 for an early metal's d and 0.7 for a metal's p."}, "notes": ["Our DFT code projects the states on free atoms' orbitals, made orthogonal by Löwdin's method, and our own script averages over energy, so counts and shares are approximate.", "A shell's centre is the mean energy of the middle 80% of its filled states, over all its element's atoms, and its marks are the means around their 10% and 90% points. Its count includes its share of the bonds, so a formally empty shell has one too.", "Energies are from the Fermi level, and states are counted down to −12 eV. A shell may have gaps between its marks, so its centre is a mean and needn't be a level. Weight in a distant band can pull a mark far out, and the centre too.", "Densities of states are of both spins, and are converged to about 5%, except beside narrow peaks and in dips. Those at the Fermi level are averaged over about 0.1 eV, so beside a steep edge they take in its tail.", "The empty d shell of Ca is projected on for the shares, and not for the counts.", "The d shell of Ca is wide enough to take in part of the neighbours' states, so its weight at the Fermi level can be too high.", "These states are calculated without spin–orbit coupling, which would split Pt 5d."], "caution": "Some of these results are doubtful; see the notes after them.", "values": {"filled_shells": {"Pt 5d": {"electrons_per_atom": 9.5, "centre_eV": -2.75, "lower_mark_eV": -3.9, "upper_mark_eV": -1.5}, "Cu 3d": {"electrons_per_atom": 9.9, "centre_eV": -2.84, "lower_mark_eV": -3.8, "upper_mark_eV": -1.9}}, "states_at_the_fermi_level_per_eV_per_atom": 0.27, "mean_states_per_eV_per_atom_in_ranges_from_the_fermi_level": {"−1.5 to 0 eV": 0.53, "−0.3 to 0 eV": 0.23, "0 to 0.3 eV": 0.33, "0 to 1.5 eV": 0.46}, "shares_at_the_fermi_level_percent": {"Ca 3d": 32, "Pt 5d": 12, "Cu 3d": 2, "the rest": 54}, "states_at_the_fermi_level_per_eV_per_atom_of_its_element": {"Ca 3d": 0.17, "Pt 5d": 0.089, "Cu 3d": 0.036}}, "structure": {"cell": {"a": 3.988, "b": 4.303, "c": 10.702}, "sites": [["Ca", "1a", 0, 0, 0], ["Ca", "1b", 0, 0.5, 0.2907], ["Ca", "1c", 0.5, 0, 0.502], ["Ca", "1d", 0.5, 0.5, 0.7776], ["Pt", "1a", 0, 0, 0.7247], ["Pt", "1b", 0, 0.5, 0.5636], ["Pt", "1c", 0.5, 0, 0.2059], ["Cu", "1d", 0.5, 0.5, 0.0821]], "relaxed_in": "r²SCAN", "starting_structure": "a calculated one from the Alexandria database"}, "ground_state": {"method": "r²SCAN", "program": "our DFT code", "energy_above_hull_meV_per_atom": 39, "magnetic_order": "none"}, "notes_on_the_results": {"notes": ["Within 1.5 eV of the Fermi level the density of states, per eV and atom and averaged over about 0.1 eV, is highest (1.24) at −1.30 eV. Within 1.5 eV of the Fermi level it is lowest (0.12) at −0.60 eV.", "The rest of the states lies in shells that aren't named, such as most elements' outer s, or in no orbital, as between the atoms. At the Fermi level it is so large that the named shells are a poor description. Most metals' empty p shells aren't projected on, so their neighbours' counts and shares take in part of that weight."]}, "run_times": {"this_property": ["Our DFT code, r²SCAN single point with density of states, 2 runs (8 atoms, 288 k-points, 1,530-point k-mesh for the density of states): 40 to 45 s each on 16 vCPUs (AMD EPYC).", "Of these, the runs added for the analysis of the shells (methods run: r²SCAN) used 11 vCPU-minutes.", "Of these, the runs added for the analysis of the Fermi level (methods run: r²SCAN) used 12 vCPU-minutes.", "A calculation may also rest on runs that weren't added for it."]}}